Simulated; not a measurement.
{"formula": "Ag8SnSe6", "space_group": "Pmn2_1", "property": "relaxed structure and ground state", "method": {"name": "r²SCAN", "program": "ABINIT 10.8.3", "in_general": "The crystal is relaxed with density functional theory in ABINIT, a plane-wave PAW code, using r²SCAN, a meta-GGA functional, with spin. DFT starts from a learned potential's guess (PET-MAD or PET-OMat) where that lies near the starting structure, and from the starting structure too where the guess goes far. A few collinear magnetic orders are tried wherever a moment survives, and the relaxation keeps the starting symmetry unless such an order lowers it. All this is at 0 K, for perfectly ordered crystals, without zero-point energy, spin–orbit coupling, a Hubbard U or long-range dispersion forces. ABINIT's PAW files are the JTH set, which was made with PBE."}, "values": {"volume_Å3_per_atom": 23.18, "density_g_per_cm3": 6.95, "formation_energy_eV_per_atom": -0.205, "band_gap_eV": 0.36, "least_direct_gap_eV": 0.36, "magnetic_order": "none"}, "structure": {"cell": {"a": 8.061, "b": 7.837, "c": 11.009}, "sites": [["Ag", "2a", 0, 0.1213, 0], ["Ag", "2a", 0, 0.2099, 0.429], ["Ag", "4b", 0.2175, 0.6664, 0.0982], ["Ag", "4b", 0.2129, 0.6114, 0.8243], ["Ag", "4b", 0.1918, 0.0341, 0.2227], ["Sn", "2a", 0, 0.7488, 0.4755], ["Se", "2a", 0, 0.3134, 0.2025], ["Se", "2a", 0, 0.5, 0.6225], ["Se", "2a", 0, 0.7909, 0.9553], ["Se", "2a", 0, 1.0051, 0.6137], ["Se", "4b", 0.2405, 0.2535, 0.8482]], "relaxed_in": "r²SCAN", "starting_structure": "a measured one from the Crystallography Open Database", "before_relaxation": {"space_group": "Pmn2_1", "cell": {"a": 7.917, "b": 7.822, "c": 11.045}, "sites": [["Ag", "2a", 0, 0.1106, 0], ["Ag", "2a", 0, 0.2229, 0.4368], ["Ag", "4b", 0.1839, 0.6562, 0.1106], ["Ag", "4b", 0.2044, 0.6023, 0.8099], ["Ag", "4b", 0.2058, 0.0287, 0.2284], ["Sn", "2a", 0, 0.7501, 0.4726], ["Se", "2a", 0, 0.303, 0.1999], ["Se", "2a", 0, 0.497, 0.6628], ["Se", "2a", 0, 0.784, 0.9569], ["Se", "2a", 0, 0.992, 0.6109], ["Se", "4b", 0.2387, 0.2485, 0.8506]]}}, "measured": ["The calculation began from the structure of COD 1509989 (Gulay et al., Journal of Alloys and Compounds, 2002, doi:10.1016/S0925-8388(01)01970-3)."], "notes_on_the_results": {"notes": ["Relaxed Ag₈SnSe₆: space group Pmn2_1, 30 atoms in the primitive cell, 23.18 Å³ per atom, 6.95 g/cm³", "Neighbours: Ag1 has 4 Se (1 at 2.64, 1 at 2.69 and 2 at 2.76 Å) and 2 Ag at 2.98 Å [AgSe₄, with angles of 89, 105, 107 and 135°]. Ag2 has 3 Se (1 at 2.59, 1 at 2.62 and 1 at 3.12 Å, the nearest two 160° apart) and 6 Ag (2 at 2.94, 2 at 3.07 and 2 at 3.10 Å). Ag3 has 5 Se (3 at 2.55 to 2.84 and 2 at 3.44 to 3.47 Å) and 4 Ag at 3.05 to 3.35 Å. Ag4 has 4 Se at 2.65 to 2.94 Å and 5 Ag at 2.94 to 3.43 Å. Ag5 has 3 Se (1 at 2.69, 1 at 2.70 and 1 at 2.78 Å) and 5 Ag at 2.98 to 3.20 Å. Sn has 4 Se (3 at 2.52 and 1 at 2.53 Å) [SnSe₄ tetrahedron, angles 103 to 112°]. Se1 has 8 Ag (6 at 2.62 to 2.74 and 2 at 3.47 Å). Se2 has 1 Sn at 2.53 Å and 5 Ag (2 at 2.64, 2 at 2.94 and 1 at 3.12 Å). Se3 has 5 Ag (2 at 2.55, 1 at 2.64 and 2 at 2.65 Å). Se4 has 1 Sn at 2.52 Å and 5 Ag (1 at 2.59, 2 at 2.78 and 2 at 3.44 Å). Se5 has 1 Sn at 2.52 Å and 4 Ag at 2.70 to 2.84 Å. The shortest Ag–Sn distance is 3.65 Å.", "DFT ends in this structure both from the starting structure and from a learned potential's guess.", "Formation energy: −0.205 eV per atom, from fcc Ag (space group Fm-3m), grey Sn (space group Fd-3m) and trigonal Se (space group P3_121).", "Magnetism: no moments survive from a start with parallel spins.", "Band gap (r²SCAN): 0.36 eV, direct, at Γ."]}, "run_times": {"this_calculation": ["The learned potential PET-MAD, first guess at the structure, which DFT may not use (30 atoms): 13 s on 4 vCPUs (AMD EPYC).", "ABINIT, r²SCAN single point, 5 runs (30 atoms): from 8.5 min (8 k-points, spin-polarised, light settings) to 18 min (32 k-points) on 16 vCPUs, summing to 65 min.", "The learned potential PET-OMat, finite-difference Hessian to precondition DFT's relaxation, 2 runs (30 atoms): 13 to 14 s each on 4 vCPUs (AMD EPYC).", "ABINIT, r²SCAN relaxation, 2 runs (30 atoms): 38 min (3×3×3 k-mesh, 4 steps) and 5.9 h (18 k-points, 19 steps) on 16 vCPUs (AMD EPYC).", "ABINIT, r²SCAN single point with band energies (30 atoms, 36 k-points, bands at 86 k-points): 27 min on 16 vCPUs (AMD EPYC).", "Together these used 128 vCPU-hours."]}}